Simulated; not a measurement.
{"formula": "Sc3PN", "space_group": "Cmcm", "property": "Bader charges", "method": {"name": "r²SCAN, with Bader's analysis of the density", "program": "our DFT code", "known_error": "In our tests on over 100 crystals, our DFT code's and VASP's mean charges of an element differed by 0.01 e in the median, and by about 0.3 e at most, in perchlorates, where our DFT code's match a calculation with all the electrons."}, "notes": ["A Bader charge is not an oxidation state: in a salt it's usually smaller, and in an alloy it also counts how the atoms share the space.", "Our own script averages the atoms' charges, and gives any maximum of the density on a bond between two like atoms of a non-metal or metalloid to those atoms.", "Electrons between the atoms, as in an electride, count as an atom's unless the density has a maximum there."], "caution": "The crystal's structure or ground state is in some doubt; see the notes after the results.", "structure": {"cell": {"a": 3.464, "b": 10.921, "c": 8.338}, "sites": [["Sc", "4c", 0, 0.0616, 0.25], ["Sc", "8f", 0, 0.3715, 0.0528], ["P", "4c", 0, 0.7466, 0.25], ["N", "4a", 0, 0, 0]], "relaxed_in": "r²SCAN", "starting_structure": "a calculated one, made by putting other elements into a structure from the Materials Project or the Crystallography Open Database and relaxing it with the learned potential PET-OMat"}, "values": {"mean_charges_e": {"Sc": 1.47, "P": -2.16, "N": -2.04}, "mean_basin_volumes_Å3": {"Sc": 11.5, "P": 27.8, "N": 15.0}, "electrons_outside_the_atoms_per_formula_unit": 0.2}, "ground_state": {"method": "r²SCAN", "program": "our DFT code", "energy_above_hull_meV_per_atom": 49, "magnetic_order": "ferromagnetic", "kind_of_order_is_decided_in_this_method": false}, "notes_on_the_results": {"notes": ["The density has maxima away from the nuclei, whose 0.20 electrons per formula unit belong to no atom.", "The remaining notes are on the crystal's structure and ground state.", "The magnetic order is undecided, since the lowest states are too close to rank with confidence. DFT often gives a metal weak moments that the real one lacks, so this one's may not be real."]}, "run_times": {"this_property": ["Our DFT code, r²SCAN single point with Bader charges (10 atoms, 576 k-points, spin-polarised): 38 s on 16 vCPUs (AMD EPYC)."]}}